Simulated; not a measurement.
{"formula": "Gd3Y13O24", "space_group": "C2", "property": "surface energy and band edges", "of": {"face": "(1 1 0)", "terminations": ["Y, with GdY2O6 at 0.27 Å beneath it as cut", "O, with YO at 0.09 Å beneath it as cut"]}, "method": {"name": "r²SCAN on a slab, with HSE06 for the band edges that are marked so", "program": "dft", "known_error": "Magnets with a gap are untested, and on ten faces of other crystals ionisation energies were on average 0.8 eV too low in r²SCAN and 0.4 eV off in HSE06, and up to 1.7 and 1.1 too low."}, "notes": ["The slab was started in the crystal's magnetic order, and no other was tried at the face.", "The band edges are the crystal's own, and leave out the face's states in the gap, which either side may hold.", "The moments are sizes, for each element's outermost atoms, however deep those lie. Each is within a sphere whose radius is about 0.4 of its atom's shortest bond, so a change in that bond at the face changes the value by that alone.", "The cut breaks 12.5 Y–O (2.26 to 2.34 Å) and 2.5 Gd–O (2.28 Å) bonds per nm², for the two new faces together.", "The slab's two sides differ, so its energy and stress are their means, and any pair of numbers is in the order of the terminations.", "The slab's atoms weren't shaken in DFT, so any distortion that orders the orbitals at the face may have been missed. In our tests with a U on six faces whose ions have a choice of orbitals, shaking lowered two surface energies, by 12 and 23%.", "The slab is bare and stoichiometric. A learned potential (PET-OMat, with Tb for Gd) chose its cut and starting positions, from which r²SCAN relaxed it, with its middle held. A reconstruction may have been missed.", "The remaining notes are on the crystal's structure and ground state.", "The gap in r²SCAN is typically 20 to 30% too narrow, by our tests.", "r²SCAN can choose the wrong magnetic order, or give one to a crystal that really has none."], "caution": "Some of these results are doubtful; see the notes after them.", "structure": {"cell": {"a": 15.044, "b": 10.648, "c": 10.641, "beta": 134.94}, "sites": [["Gd", "2a", 0, 0, 0], ["Gd", "4c", 0.2178, 0.5314, 0.968], ["Y", "2a", 0, 0.4981, 0], ["Y", "2b", 0, 0.064, 0.5], ["Y", "2b", 0, 0.5648, 0.5], ["Y", "4c", 0.0017, 0.2825, 0.253], ["Y", "4c", 0.0014, 0.7808, 0.251], ["Y", "4c", 0.2179, 0.0319, 0.4684], ["Y", "4c", 0.2495, 0.7822, 0.7164], ["Y", "4c", 0.2497, 0.281, 0.7818], ["O", "4c", 0.0979, 0.411, 0.7054], ["O", "4c", 0.0978, 0.6519, 0.99], ["O", "4c", 0.0983, 0.9116, 0.4887], ["O", "4c", 0.1, 0.1533, 0.2111], ["O", "4c", 0.1281, 0.1422, 0.7789], ["O", "4c", 0.1291, 0.9189, 0.9773], ["O", "4c", 0.1302, 0.423, 0.2818], ["O", "4c", 0.13, 0.6408, 0.4784], ["O", "4c", 0.1387, 0.3776, 0.0193], ["O", "4c", 0.1389, 0.6848, 0.7581], ["O", "4c", 0.1411, 0.1825, 0.5215], ["O", "4c", 0.1432, 0.8797, 0.2647]], "relaxed_in": "r²SCAN", "starting_structure": "a calculated one from the Materials Project", "slab": {"atoms": 120, "thickness_A": 22.6, "surface_cell": {"a": 9.22, "b": 9.22, "gamma": 70.5}}}, "values": {"mean_surface_energy_J_per_m2": 1.33, "ionisation_energy_eV": [4.95, 5.13], "electron_affinity_eV": [0.55, 0.73], "ionisation_energy_hse06_eV": [5.69, 5.87], "electron_affinity_hse06_eV": [0.19, 0.37], "filled_surface_states_above_valence_top_eV": 0.36, "empty_surface_states_below_conduction_bottom_eV": 0.7, "mean_tensile_surface_stress_averaged_over_directions_N_per_m": 0.3, "outer_atoms_move_out_from_slab_middle_A": [{"Y": -0.21}, {"O": -0.07}], "moment_within_spheres_of_topmost_atoms_μB": [{"Gd": 6.83}, {"Gd": 6.82}], "their_moment_within_spheres_in_the_crystal_μB": [{"Gd": 6.85}, {"Gd": 6.85}]}, "ground_state": {"method": "r²SCAN", "program": "dft", "energy_above_hull_meV_per_atom": 1, "magnetic_order": "ferrimagnetic", "kind_of_order_is_decided_in_this_method": false}, "notes_on_the_results": {"notes": ["The lowest of the face's empty states lies only 1.25 eV under the lower of the two vacuum levels. If it's on that side, it may reach well outside the face.", "Another cut of this face gives 1.32 J/m², as the mean of its two sides.", "The remaining notes are on the crystal's structure and ground state.", "The magnetic order is undecided, since the lowest states are too close to rank with confidence."]}, "run_times": {"this_property": ["The learned potential PET-OMat, first guess at the structure, which DFT may not use (40 atoms): 10 s on 4 vCPUs (AMD EPYC).", "The learned potential PET-OMat, screening and relaxations of candidate slabs, 4 runs: from 57 s (at most 96 atoms, 1 face) to 2.9 min (at most 200 atoms, 7 faces) on 16 vCPUs, summing to 8.6 min.", "r²SCAN single point, 23 runs (spin-polarised): from 37 s (40 atoms, 32 k-points) to 8.5 min (240 atoms, 4 k-points, cell with vacuum) on 16 vCPUs (AMD EPYC), summing to 67 min.", "r²SCAN relaxation in a fixed cell, 9 runs (4 k-points, spin-polarised, cell with vacuum): from 90 s (80 atoms, 5 steps) to 6.4 min (160 atoms, 5 steps) on 16 vCPUs (AMD EPYC), summing to 23 min.", "r²SCAN relaxation in a fixed cell (240 atoms, 4 k-points, spin-polarised, cell with vacuum, 5 steps): 7.5 min on 32 vCPUs (AMD EPYC).", "r²SCAN single point with band energies, 7 runs (spin-polarised): from 18 s (40 atoms, 2×2×2 k-mesh, bands at 1 k-point) to 31 min (240 atoms, 4 k-points, bands at 14 k-points, cell with vacuum) on 16 vCPUs, summing to 60 min.", "HSE06 single point with band energies (40 atoms, 2×2×2 k-mesh, bands at 2 k-points, spin-polarised): 2.3 min on 16 vCPUs (AMD EPYC).", "HSE06 single point, 5 runs (spin-polarised, cell with vacuum): from 4.6 min (80 atoms, 4 k-points) to 5.3 min (160 atoms, 1 k-point) on 16 vCPUs (AMD EPYC), summing to 25 min.", "Together these used 54 vCPU-hours.", "These runs were for 5 cuts of its faces together."]}}